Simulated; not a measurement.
{"formula": "Pd9PtAu2", "space_group": "P4/mmm", "property": "magnetic ground state among collinear orders", "method": {"name": "r²SCAN", "program": "dft", "known_error": "On metals with no moment on V to Ni or in an f shell in our tests, it told rightly whether a magnet has a net moment or is an antiferromagnet in 4 of 7, gave moments to 7 of 18 that have no magnetic order, and made weak magnets' moments several times too large. Its competing phases and elements may have used any of our builds. Put on one zero, their energies agreed within 0.13 meV per atom in nine of ten, but about one magnetic run in fifty ended in another state."}, "notes": ["The moments are spins alone, and a site's is that within a sphere whose radius is about 0.4 of its atom's shortest bond.", "A label such as Pd1 counts that element's sites, in the structure's order.", "The values with spin–orbit coupling rest on a further run, with no atom moved and the spins started along c. All the others leave it out.", "The magnetic orders were compared without spin–orbit coupling, which is strong on Pt, and can change which is lowest."], "caution": "Some of these results are doubtful; see the notes after them.", "values": {"magnetic_order": "ferromagnetic", "kind_of_order_is_decided_in_this_method": true, "net_moment_μB_per_formula_unit": 2.92, "magnetisation_T": 0.18, "site_moments_μB": {"Pd1": 0.31, "Pd2": 0.2, "Pd3": 0.23, "Pd4": 0.34, "Pt": 0.47, "Au": 0.03}, "spin_polarisation_at_fermi_level_percent": -48, "with_spin_orbit": {"sizes_of_spin_moments_μB": {"Pd": {"from": 0.22, "to": 0.32}, "Pt": 0.42}, "net_spin_moment_μB_per_formula_unit": 2.89}, "without_it_on_the_same_k_points": {"sizes_of_spin_moments_μB": {"Pd": {"from": 0.27, "to": 0.4}, "Pt": 0.56}, "net_spin_moment_μB_per_formula_unit": 3.63}, "list_of_orders": [{"order": "parallel spins", "energy_meV_per_magnetic_atom": 0}, {"order": "no moments", "energy_meV_per_magnetic_atom": 11.6}]}, "structure": {"cell": {"a": 3.948, "c": 11.845}, "sites": [["Pd", "1a", 0, 0, 0], ["Pd", "2e", 0, 0.5, 0.5], ["Pd", "2g", 0, 0, 0.3317], ["Pd", "4i", 0, 0.5, 0.1629], ["Pt", "1c", 0.5, 0.5, 0], ["Au", "2h", 0.5, 0.5, 0.3316]], "relaxed_in": "r²SCAN", "starting_structure": "a calculated one from the Alexandria database"}, "ground_state": {"method": "r²SCAN", "program": "dft", "energy_above_hull_meV_per_atom": 6}, "notes_on_the_results": {"notes": ["By their coarse meshes of k-points, the list's energies can be several meV off.", "The polarisation is averaged over about 0.1 eV, and is negative since it favours the minority spin.", "DFT often gives a metal weak moments that the real one lacks, so this one's may not be real.", "This is the lowest state found from 13 collinear starts. The list's distances and energies, per magnetic atom, are from rougher runs with fewer k-points, on the structure relaxed from parallel spins. With the full k-points, and relaxed only where that promised a gain, the best other state lies 7.4 meV per magnetic atom higher. The atoms that count as magnetic here are 5/9 of the Pd and all of the Pt."]}}